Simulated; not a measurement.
{"formula": "ZrAg", "space_group": "P4/nmm", "property": "relaxed structure and ground state", "method": {"name": "SCAN", "program": "VASP 6.6.1", "in_general": "The crystal is relaxed with density functional theory in VASP, a plane-wave PAW code, using SCAN, a meta-GGA functional, with spin. DFT starts from a learned potential's guess (PET-MAD or PET-OMat) where that lies near the starting structure, and from the starting structure too where the guess goes far. A few collinear magnetic orders are tried wherever a moment survives, and the relaxation keeps the starting symmetry unless such an order lowers it. All this is at 0 K, for perfectly ordered crystals, without zero-point energy, spin–orbit coupling, a Hubbard U or long-range dispersion forces. VASP gives the energies, forces and stresses, and our own optimiser moves the atoms and the cell, with the stress corrected for the finite cutoff."}, "structure": {"origin_choice": 2, "cell": {"a": 3.481, "c": 6.547}, "sites": [["Zr", "2c", 0.25, 0.25, 0.1462], ["Ag", "2c", 0.25, 0.25, 0.6146]], "relaxed_in": "SCAN", "starting_structure": "a measured one from the Crystallography Open Database", "before_relaxation": {"space_group": "P4/nmm", "origin_choice": 2, "cell": {"a": 3.468, "c": 6.603}, "sites": [["Zr", "2c", 0.25, 0.25, 0.145], ["Ag", "2c", 0.25, 0.25, 0.605]]}}, "values": {"volume_Å3_per_atom": 19.84, "density_g_per_cm3": 8.33, "formation_energy_eV_per_atom": -0.171, "band_gap_eV": 0.0, "magnetic_order": "none"}, "measured": ["Measured at an unlisted temperature: a = 3.468 Å and c = 6.603 Å (Acta Chemica Scandinavica, 1952; COD 1509569). The relaxed volume is 0.1% smaller. In the measured cell, the relaxed fractional coordinates put every atom within 0.07 Å of its measured place."], "notes_on_the_results": {"notes": ["Relaxed ZrAg: space group P4/nmm, 4 atoms in the primitive cell, 19.84 Å³ per atom, 8.33 g/cm³", "Neighbours: Zr has 6 Ag (4 at 2.92, 1 at 3.07 and 1 at 3.48 Å) and 8 Zr (4 at 3.12 and 4 at 3.48 Å). Ag has 4 Ag at 2.88 Å and 6 Zr (4 at 2.92, 1 at 3.07 and 1 at 3.48 Å).", "Formation energy: −0.171 eV per atom, from ω-Zr (space group P6/mmm; SCAN puts this form 15 meV per atom lower than hcp Zr) and fcc Ag (space group Fm-3m).", "Magnetism: no moments. No lower state came from starting with parallel spins.", "Band gap (SCAN): none, so it is a metal. The density of states at the Fermi level, averaged over about 0.1 eV, is 0.54 per eV per atom."]}, "run_times": {"this_calculation": ["VASP, SCAN single point, 3 runs (4 atoms, light settings): from 65 s (294 k-points) to 2.6 min (294 k-points, spin-polarised) on 4 vCPUs (AMD EPYC), summing to 5.4 min.", "The learned potential PET-OMat, finite-difference Hessian to precondition DFT's relaxation, 2 runs (4 atoms): 8 to 10 s each on 4 vCPUs.", "VASP, SCAN relaxation (4 atoms, 216 k-points, 3 steps): 3.6 min on 4 vCPUs (AMD EPYC).", "VASP, SCAN relaxation (4 atoms, 1,352 k-points, 3 steps): 5.0 min on 16 vCPUs (AMD EPYC).", "VASP, SCAN single point with band energies (4 atoms, 512 k-points, bands at 148 k-points): 6.0 min on 4 vCPUs (AMD EPYC).", "Together these used 2.4 vCPU-hours."]}}